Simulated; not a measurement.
{"material": "amorphous AlN", "defect": "Mg in place of Al", "method": "These results are calculated by density functional theory, in the hybrid HSE06 unless a key names another functional. The film is modelled by 6 periodic cells, with no surface, which were chosen from 12 for a low energy and a wide gap. First the learned potential PET-MAD-S 1.6 quenched them from the melt at about 100 K/ps, with springs to keep hot anions from pairing. r²SCAN then aged each by keeping whichever of over 100 local disturbances lowered it, and r²SCAN+rVV10 relaxed it to zero stress. Plain r²SCAN then relaxed its atoms once more. Each site is a random Al atom of a cell. The film only relaxes about the defect, and isn't melted or annealed with it, so an impurity that was there during growth may be bonded otherwise. Our plane-wave PAW DFT code relaxed each charge at fixed volume and spin, first in r²SCAN (500 eV) from distorted starts and from the neighbouring charges' structures, and then in HSE06 (450 eV) from the best of those, at the k-point (¼, ¼, ¼), with Γ too for the band edges. Spin–orbit coupling and zero-point motion are left out. Charged cells have Kumagai and Oba's correction, and vertical levels that of Gake et al., both in our own code, with the film's dielectric constants from perturbation theory in r²SCAN, at Γ in one to three of its cells.", "known_error": "In our tests, mostly on vacancies, H and main-group guests in oxides and nitrides, a site's thermodynamic level in HSE06 moved by 0.05 eV in VASP at the same structures (root mean square), by 0.2 in a cell four times as large, and by 0.2 with 60% more starts, which moved a mean of six sites by 0.1. Most hardly moved, and a few by 1 eV or more. Those starts moved HSE06's vertical levels by 0.4 eV, and formation energies in both HSE06 and r²SCAN by 0.2, apart from two sites in Si₃N₄. Where we compared them, HSE06's gaps of such cells lay from about 1.5 eV under measured ones (SiO₂ and AlN) to about 1 over (Nb₂O₅), so whether a level near an edge is in a real film's gap isn't settled.", "check_against_measurements": "We found no measured level of an identified defect in an amorphous nitride. In HSE06, eleven vertical levels in amorphous oxides were 0.9 eV from measured absorption, photoemission and detrapping energies (root mean square), which misses our bar of 0.6, though an absorption also has the attraction that these leave out. The error in a change was 1.2 eV, against 2.1 for predicting none. HSE06's thermodynamic levels in two silicate glasses failed against redox potentials in melts: under 80% of pairs were in order, and changes were worse than predicting none. A melt compensates each charge and these cells don't, and the errors follow the defect's charge, by about 1 eV for each unit.", "definitions": "A level is the Fermi level at which two relaxed charges are equal in energy, whatever barrier lies between them. A vertical level keeps the atoms of its first charge, and has no attraction between electron and hole. Each method's edges are its own highest filled and lowest empty levels of the same cell with nothing added. They can be tail states, and they and the film's own traps can lie on the miscoordinated atoms that a fast quench leaves. U is the level at which a charge gains an electron less that at which it loses one. It is given only at sites where every carrier is on or beside the defect, and the spin on the Mg changes in both steps with no bond between anions made or broken, so its mean needn't be the difference of the mean levels. A carrier counts as spread if under about half of it lies in a sphere of 15 atoms' volume. So small a cell can't hold a shallow, hydrogen-like state. A state with no unpaired electron is spin-restricted. Each method has its own state of each charge, which is the lowest that it found, except that one with a spread carrier has to be 0.7 eV lower to count, and one with a carrier trapped elsewhere 0.5 eV. Charges that weren't tried can be lower, as the film itself can trap further carriers. A bond is any contact within 0.45 Å of the covalent radii's sum that no third atom bridges at over 80°. Formation energies have the Fermi level at the method's own valence edge, and exchange atoms with hcp Mg and fcc Al. They leave out what the glass itself gained, where undoing the defect shows a gain. If the Mg held all the change, its formal valence would be the charge plus 3. An atom's spin or share is that in its Voronoi cell.", "charges_tried": ["0", "−1"], "site": "2 of 6", "place_angstrom": [3.8, 10.45, 2.84], "bonds_of_the_Al_that_was_there_in_r2scan": "N at 1.86, N at 1.88, N at 1.90, N at 1.95 Å", "the_host_cells_atoms_by_number_of_bonds_in_r2scan": {"Al": {"4": 53, "5": 1}, "N": {"3": 3, "4": 47, "5": 4}}, "structure_before_relaxing_made_from_the_r2scan_host": {"lattice_angstrom": [[10.742, 0.172, 0.075], [0.171, 10.471, 0.019], [0.075, 0.019, 10.5]], "positions_angstrom": {"Al1": [9.69, 9.72, 7.01], "Al2": [7.96, 9.55, 8.85], "Al3": [1.44, 8.72, 1.85], "Al4": [10.16, 3.33, 4.6], "Al5": [1.28, 1.57, 2.38], "Al6": [2.78, 4.2, 3.59], "Al7": [6.83, 9.28, 5.99], "Al8": [10.4, 0.65, 5.07], "Al9": [3.72, 4.51, 6.25], "Al10": [6.94, 7.58, 0.32], "Al11": [4.84, 2.05, 5.24], "Al12": [8.0, 5.12, 9.97], "Al13": [9.15, 7.67, 5.15], "Al14": [3.3, 7.26, 6.69], "Al15": [6.4, 3.87, 7.47], "Al16": [8.23, 5.8, 2.76], "Al17": [6.17, 9.57, 2.76], "Al18": [10.28, 2.61, 10.4], "Al19": [5.05, 0.64, 0.09], "Al20": [1.23, 2.84, 7.43], "Al21": [0.98, 8.17, 5.29], "Al22": [10.29, 7.04, 7.98], "Al23": [7.89, 0.33, 0.85], "Al24": [9.66, 4.16, 7.92], "Al25": [7.35, 6.65, 7.87], "Al26": [6.03, 6.6, 5.17], "Al27": [0.75, 3.98, 2.06], "Al28": [9.0, 8.18, 1.91], "Al29": [2.38, 1.64, 5.2], "Al30": [8.74, 3.0, 1.98], "Al31": [2.7, 0.1, 10.37], "Al32": [10.61, 9.78, 9.91], "Al33": [7.98, 2.14, 9.49], "Al34": [5.94, 2.25, 2.35], "Al35": [1.61, 10.34, 7.5], "Al36": [5.25, 5.43, 2.08], "Al37": [3.67, 3.27, 0.72], "Al38": [10.5, 6.81, 0.25], "Al39": [5.08, 8.67, 8.66], "Al40": [6.81, 4.18, 4.36], "Al41": [0.39, 6.34, 3.15], "Al42": [6.09, 0.75, 7.74], "Al43": [4.26, 8.19, 0.99], "Al44": [1.86, 4.78, 9.13], "Al45": [0.87, 5.23, 5.67], "Al46": [8.82, 1.64, 6.78], "Al47": [7.56, 1.15, 4.05], "Al48": [3.49, 7.35, 3.75], "Al49": [4.03, 9.53, 5.79], "Al50": [2.53, 5.95, 1.22], "Al51": [3.65, 2.29, 8.17], "Al52": [4.74, 5.85, 9.6], "Al53": [2.29, 7.85, 9.4], "N54": [0.79, 4.61, 3.87], "N55": [3.53, 5.72, 2.81], "N56": [0.39, 3.41, 9.02], "N57": [9.34, 7.14, 3.39], "N58": [7.48, 7.48, 6.11], "N59": [5.32, 9.75, 7.14], "N60": [4.55, 7.74, 5.32], "N61": [1.57, 7.81, 3.53], "N62": [0.93, 6.51, 9.1], "N63": [2.83, 3.93, 7.79], "N64": [2.39, 3.09, 2.1], "N65": [3.68, 1.76, 9.99], "N66": [10.7, 3.88, 6.39], "N67": [8.13, 2.98, 7.82], "N68": [7.93, 10.48, 7.16], "N69": [1.64, 9.71, 9.27], "N70": [3.88, 7.24, 8.48], "N71": [10.51, 8.65, 0.97], "N72": [5.34, 3.69, 1.46], "N73": [2.52, 7.71, 0.72], "N74": [2.37, 1.4, 7.1], "N75": [3.26, 4.91, 10.36], "N76": [5.11, 0.66, 1.93], "N77": [10.51, 0.79, 7.04], "N78": [9.68, 8.77, 8.57], "N79": [5.3, 2.29, 7.2], "N80": [2.29, 8.91, 6.43], "N81": [6.5, 5.85, 3.45], "N82": [7.02, 9.94, 4.32], "N83": [5.84, 4.86, 5.97], "N84": [10.11, 9.33, 5.25], "N85": [6.37, 5.2, 8.84], "N86": [0.86, 1.57, 4.19], "N87": [4.47, 8.69, 2.73], "N88": [8.46, 3.47, 0.13], "N89": [6.22, 2.47, 4.19], "N90": [2.58, 5.88, 5.79], "N91": [8.96, 5.8, 8.41], "N92": [6.87, 8.1, 9.02], "N93": [9.37, 0.86, 10.11], "N94": [3.4, 3.2, 4.99], "N95": [10.62, 6.93, 6.13], "N96": [10.56, 2.64, 1.69], "N97": [3.75, 0.51, 4.64], "N98": [8.46, 6.46, 0.81], "N99": [8.97, 1.82, 4.99], "N100": [5.36, 6.72, 0.66], "N101": [0.66, 5.66, 1.41], "N102": [6.74, 0.72, 9.64], "N103": [7.73, 1.5, 2.19], "N104": [7.48, 9.09, 1.38], "N105": [2.2, 10.48, 1.74], "N106": [8.65, 4.13, 3.47], "N107": [4.48, 9.54, 10.19], "Mg108": [3.8, 10.45, 2.84]}}, "gap_in_hse06_ev": 3.49, "gap_in_r2scan_ev": 2.74, "levels": [{"charges": "0/−1", "above_valence_edge_in_hse06_ev": 0.69, "below_conduction_edge_in_hse06_ev": 2.79, "above_valence_edge_in_r2scan_ev": 0.17, "notes_on_hse06": ["Here the spin changes on the atoms beside the Mg, and hardly on the Mg itself."]}], "vertical_levels": [{"from_charge": "0", "to_charge": "−1", "above_valence_edge_in_hse06_ev": 2.48, "below_conduction_edge_in_hse06_ev": 1.01}], "states_in_hse06": [{"charge": "0", "unpaired_electrons": 1, "carriers": "on or beside the defect", "lowest_of_the_charges_tried_at_fermi_levels": "below 0.69 eV", "formation_energy_in_r2scan_ev": 2.79, "bonds_of_the_added_Mg": "N at 1.99, N at 2.02, N at 2.05, N at 2.10 Å", "atoms_with_most_spin": [{"atom": "N87", "spin": 0.75, "from_the_added_atom_angstrom": 2.0, "bonds": "Al at 1.83, Al at 1.85, Mg at 2.05 Å"}, {"atom": "N76", "spin": 0.11, "from_the_added_atom_angstrom": 2.0, "bonds": "Al at 1.81, Al at 1.82, Al at 1.91, Mg at 2.02 Å"}], "other_minima": [{"uncorrected_energy_over_this_in_hse06_ev": 0.21, "unpaired_electrons": 1}], "unpaired_electrons_tried_in_either_method": [1], "starts": {"HSE06": 3, "r²SCAN": 8}, "largest_force_ev_per_angstrom": 0.012, "relaxed_positions_of_atoms_that_moved_over_0.15_angstrom": {"Al48": [3.21, 6.96, 4.08], "N87": [4.65, 8.75, 2.68], "N97": [3.82, 0.57, 4.8], "N105": [2.05, 10.45, 1.64], "Mg108": [3.72, 10.56, 2.91]}}, {"charge": "−1", "unpaired_electrons": 0, "lowest_of_the_charges_tried_at_fermi_levels": "above 0.69 eV", "formation_energy_in_r2scan_ev": 2.96, "correction_included_in_hse06_ev": 0.18, "bonds_of_the_added_Mg": "N at 2.03, N at 2.03, N at 2.06, N at 2.10 Å", "unpaired_electrons_tried_in_either_method": [0], "starts": {"HSE06": 1, "r²SCAN": 7}, "largest_force_ev_per_angstrom": 0.042, "relaxed_positions_of_atoms_that_moved_over_0.15_angstrom": {"N97": [3.81, 0.56, 4.79], "N105": [2.03, 10.49, 1.62]}}]}